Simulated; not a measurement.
{"formula": "TiFe6Si5", "space_group": "Immm", "property": "Mössbauer parameters", "of": {"nucleus": "57Fe"}, "method": {"name": "r²SCAN", "program": "dft", "known_error": "In our tests its isomer shifts missed 37 measured ones by 0.07 mm/s on average, and its splittings were typically a quarter off, but far more in FeSi, FeP and FeSe and where d orbitals are nearly degenerate."}, "notes": ["The parameters are for atoms at rest. Velocities are for the γ ray of 14.41 keV. The splitting has the sign of eQVzz, for the excited level's tabulated quadrupole moment Q of +160 mb (Stone, IAEA, INDC(NDS)-0833, 2021). A site's number counts its element's sites in the structure's order.", "The isomer shift is against α-iron, at room temperature, from the density at the nucleus by a straight line that is fitted to the measured shifts of 37 sites."], "caution": "The crystal's structure or ground state is in some doubt; see the notes after the results.", "values": {"sites": {"Fe1": {"isomer_shift_mm_per_s": 0.13, "quadrupole_splitting_mm_per_s": -0.15, "Vzz_1e21_V_per_m2": -0.83, "asymmetry": 0.63, "Vzz_axis": "along b"}, "Fe2": {"isomer_shift_mm_per_s": 0.18, "quadrupole_splitting_mm_per_s": 0.11, "Vzz_1e21_V_per_m2": 0.65, "asymmetry": 0.0, "Vzz_axis": "along its bonds to Si and Ti"}}, "mean_isomer_shift_mm_per_s": 0.16}, "structure": {"cell": {"a": 3.896, "b": 5.516, "c": 11.726}, "sites": [["Ti", "2a", 0, 0, 0], ["Fe", "4h", 0, 0.2399, 0.5], ["Fe", "8l", 0, 0.2552, 0.17], ["Si", "2d", 0.5, 0, 0.5], ["Si", "4i", 0, 0, 0.3319], ["Si", "4j", 0.5, 0, 0.165]], "relaxed_in": "r²SCAN", "starting_structure": "a guess, made by putting other elements into another crystal's structure, and relaxing or resizing it with learned potentials"}, "ground_state": {"method": "r²SCAN", "program": "dft", "energy_above_hull_meV_per_atom": 0, "magnetic_order": "none"}, "notes_on_the_results": {"notes": ["By Löwdin's projections, Fe1's d orbitals hold 7.16 electrons, and dxy + dx²−y² − (dxz + dyz)/2 − dz² is −0.02, with z along the axis of Vzz; Fe2's d orbitals hold 7.19 electrons, and dxy + dx²−y² − (dxz + dyz)/2 − dz² is +0.05, with z along the axis of Vzz. These counts move charge from anions to cations, so they compare only between sites with like neighbours, and to about 0.03 electron. A positive imbalance makes Vzz more positive, but uneven p orbitals, which aren't counted, often outweigh it.", "The remaining notes are on the crystal's structure and ground state.", "The ground state's bands, in r²SCAN, touch or overlap only slightly, and that functional can close a real gap."]}, "run_times": {"this_property": ["r²SCAN single point with electric field gradients (12 atoms, 1,536 k-points): 15 s on 16 vCPUs (AMD EPYC).", "r²SCAN single point with electric field gradients (12 atoms, 648 k-points): 24 s on 4 vCPUs (AMD EPYC).", "r²SCAN single point (12 atoms, 648 k-points): 33 s on 4 vCPUs (AMD EPYC).", "Together these used 7.8 vCPU-minutes."]}}